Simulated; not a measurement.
{"fragment": "Cl", "formula": "Cl", "covered_by": "F*, 24 in the cell, or 17.7 a nm²", "face": "Mo₃Si(110)", "about": "Part of a network of reactions for the thermal atomic layer deposition of Mo3Si on itself. The slab was cut from the crystal at rev-vdW-DF2's lattice (a = 4.891 Å), and is 6.7 Å thick, with its lowest 44% of atoms held and Si outermost. In rev-vdW-DF2 it had the lowest surface energy of 15 endings of 5 low-index faces that aren't polar, each in its smallest cell, at chemical potentials midway between those of the film's equilibria with its two neighbouring solids. In rev-vdW-DF2's tests of this slab with Cl, CO and an adatom, a finer k-mesh than the energies' moved an energy of adsorption by up to 0.008 eV (0.5%), a wider cell (where the site was the same) by 0.005 eV (0.3%), and more held layers by 0.05 eV (3.1%), where the percentages are of those energies' mean size.", "method": "Plane-wave PAW DFT in our DFT code. rev-vdW-DF2 made the structures and vibrations, from starts that learned potentials proposed, and r²SCAN+rVV10, optB88-vdW and RPBE are single points on those structures. optB88-vdW is close kin to rev-vdW-DF2, so their agreement shows little. RPBE has no dispersion, so it binds large fragments too weakly, to the slab and to each other. A star marks what is adsorbed. Energies are electronic, with no zero-point energy unless they say so. PET-MAD ran with D3 dispersion. The slab is Mo48Si24, with its lowest 32 atoms held, in a cell of 1.35 nm² by 22.5 Å, with a dipole correction. Its k-mesh is 2×2 shifted for structures and 3×3 shifted for energies, which are extrapolated from a Gaussian smearing of 0.2 eV. Each energy had a search for lower electronic states. rev-vdW-DF2's also tested for a magnet, and the other methods have spin only where it found one. In a bond or a structure the slab's atoms are marked (s) and the layer's (l), and z is from the slab's highest atom under the layer alone. Atoms count as bonded within 1.22 times the sum of their covalent radii plus 0.1 Å, and hollows of different stacking aren't told apart. Wavenumbers are with the slab held still, so by the reduced mass the stretch of a bond to one of its atoms is too low, by up to about half where that atom is much the lighter. The layer is held still too, so the stretch of a heavy atom's bond to one of its light atoms can be several times too low. The layer's copies are spectators, and whatever the equation names is added to them. Every structure has that same count, which stay whole on the slab but are arranged anew, and its energy is taken against the layer alone, as its own search arranged it, which needn't be the lowest way. What is added can squeeze the spectators into the rest of a small cell, which can cost more than on a wide face at this coverage. Only a metal atom that is added, bare or in a complex, may bond to spectators, and not if one of its ligands is their like. Any other bond to one counts as another species, and so as another step. Whether such a layer would form, or last at a process's temperature, isn't tested here.", "the_layer_alone_in_rev-vdW-DF2": {"copies_by_their_bonds": {"F to 1 Mo and 1 Si": 16, "F to 1 Si": 8}, "it_rebuilds_the_face": "It moves atoms of the slab by up to about 0.9 Å."}, "known_errors": ["Against 9 binding energies of H, O and small molecules on Ru, Rh and Ir, derived from measurements, the mean absolute error was 0.33 eV (29% of the mean size) in rev-vdW-DF2, 0.49 (43%) in r²SCAN+rVV10, 0.33 (29%) in optB88-vdW and 0.29 (25%) in RPBE. In rev-vdW-DF2, all of them were too strong. RPBE's error is mostly that of NH₃ and two alkanes, which it binds too weakly or not at all. In rev-vdW-DF2, 7 differences between them of over 0.2 eV (0.61 on average) were 25% off, and 100% had the right sign. So rev-vdW-DF2 missed our pass mark (0.2 eV and 25%, with differences under 50% off and 85% right in sign). Trends between faces are barely tested. No measured case had a halogen, a precursor or a large ligand, or was on Mo or a compound.", "That check is of clean faces. Among spectators only two values were checked, water's binding among O on Ru and CO's barrier to burning among O on Rh (with 0.44 of a layer, against the measured 0.5), and the mean absolute error was 0.18 eV (20% of the mean size) in rev-vdW-DF2, 0.33 (37%) in r²SCAN+rVV10, 0.18 (21%) in optB88-vdW and 0.27 (30%) in RPBE. These are too few for a pass.", "A lower arrangement may exist. A fragment that is no step's reactant has seldom had such a start.", "Of 161 random states and tops on covered faces, a search twice as long from another seed found one lower by over 0.1 eV for 29 (18%), by 1.12 eV at most, and only a higher one for 25. It found one for 1 of the 2 that had none.", "In 14 random cases with no spin in the narrower cells, VASP's r²SCAN+rVV10 gave the saddles' heights over their two ends within 0.008 eV of this program's on average (1.0% of their mean size), and 0.04 eV at worst."], "search": "The learned potential PET-MAD relaxed 116 starts, and then 64 changes to the lowest. Some were set aside, as one of the slab's atoms left its site (63 starts). Another learned potential relaxed the lowest again. DFT relaxed 3 of the proposed structures.", "reaction": "Cl(g) → Cl*", "its_energy_eV": {"covered": {"rev-vdW-DF2": -2.27, "r²SCAN+rVV10": -2.33, "optB88-vdW": -2.44, "RPBE": -1.66, "range": "0.78 eV, 36% of their mean size (0.17 eV without RPBE)", "signs": "agree"}, "clean": {"rev-vdW-DF2": -3.34, "r²SCAN+rVV10": -3.35, "optB88-vdW": -3.31, "RPBE": -2.87}}, "rise_from_the_clean_face_eV": {"rev-vdW-DF2": 1.08, "r²SCAN+rVV10": 1.02, "optB88-vdW": 0.87, "RPBE": 1.21, "range": "0.34 eV, 33% of their mean size (0.21 eV without RPBE)", "signs": "agree"}, "in_rev-vdW-DF2": {"bonded": "Cl to 2 Mo and 1 Si", "bonded_on_the_clean_face": "Cl to 1 Mo and 1 Si", "bonds_to_the_slab_Å": {"Cl1–Si(s)": [2.31], "Cl1–Mo(s)": [2.57, 2.58]}, "bader_charge_e": -0.58, "work_function_eV": {"the_layer_alone": 6.38, "with_it": 6.19}, "wavenumbers_cm-1": "208 216 237", "to_the_nearest_spectators_Å": ["Cl1–F(l) 2.75", "Cl1–F(l) 2.76", "Cl1–F(l) 2.77"], "structure_Å": "Cl1 0.00 0.00 0.80; Mo(s) -1.48 -0.76 -1.18; Mo(s) 1.55 -0.46 -1.19; Si(s) 0.72 2.06 0.06; F(l) -2.64 -0.79 0.77; F(l) 2.67 -0.68 0.75; F(l) -0.87 2.57 0.24"}, "notes_on_the_results": {"doubts": ["Cl*, with the layer, moves an atom of the slab by about 1.78 Å, so it doesn't simply lie on the face as that was cut."]}, "run_times": ["a search for a fragment's layers with the learned potential PET-MAD (104 atoms): 5,550 s on 16 vCPUs (AMD EPYC).", "anneals by molecular dynamics, and relaxations with a learned potential, and not DFT (96 atoms): 98 s on one shared H100.", "relaxations with a learned potential, and not DFT, 2 runs (96 to 97 atoms): 1 to 2 s each on one shared H100.", "rev-vdW-DF2 relaxation of a slab in our DFT code, 8 runs (96 to 97 atoms): 81 to 291 s each on 16 vCPUs (AMD EPYC, Intel Xeon).", "rev-vdW-DF2 single point on a slab in our DFT code, with a search for lower electronic states, 3 runs (96 to 97 atoms): 34 to 389 s each on 16 vCPUs (AMD EPYC, Intel Xeon).", "a search for a fragment's poses with the learned potential PET-MAD (73 atoms): 57 s on 16 vCPUs (AMD EPYC).", "a search for a fragment's poses among spectators with the learned potential PET-MAD (97 atoms): 1,712 s on 16 vCPUs (Intel Xeon).", "r²SCAN+rVV10 single point on a slab in our DFT code, with a search for lower electronic states, 2 runs (96 to 97 atoms): 256 to 309 s each on 16 vCPUs (AMD EPYC, Intel Xeon).", "optB88-vdW single point on a slab in our DFT code, with a search for lower electronic states, 2 runs (96 to 97 atoms): 85 to 106 s each on 16 vCPUs (AMD EPYC, Intel Xeon).", "RPBE single point on a slab in our DFT code, with a search for lower electronic states, 2 runs (96 to 97 atoms): 71 to 84 s each on 16 vCPUs (AMD EPYC).", "rev-vdW-DF2 force constants of an adsorbate by finite differences in our DFT code (97 atoms): 108 s on 16 vCPUs (AMD EPYC)."]}